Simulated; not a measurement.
{"formula": "Ca3WO6", "space_group": "R-3", "property": "point defect", "of": {"defect": "W on Ca's site"}, "method": {"name": "HSE06 supercell at one k-point, with the atoms held where r²SCAN left them after a search in PBEsol, and corrected for its size", "program": "VASP 6.6.1, with our DFT code for the band gap and the permittivities, and pydefect 0.10.1 for the correction"}, "notes": ["Charges from +4 to −2 were calculated, in a supercell of 80 atoms whose images lie 11.0 Å apart. There, at one mean-value k-point, away from Γ, VASP relaxed 30 defect structures with PBEsol, and then, with r²SCAN, the best at each charge that the defect held. A relaxation stops, often at its first step in the second functional, once it is predicted to gain under 4 meV more in the first or 8 meV in the second, and that gain is counted. One that runs out of steps may have up to 50 meV left. The size correction (after Kumagai and Oba) uses a static permittivity of 12.3 to 14.2 by axis.", "Each charge's spin was chosen at a k-point that splits degenerate levels, and in PBEsol unless another came close there, so a higher one may be the true one. Only the nearest neighbours are listed, so longer bonds may be left out.", "In such a compound of W, HSE06's gap may be too wide as well as too narrow, and the levels' depths err with it.", "The remaining notes are on the crystal's structure and ground state.", "In a wide-gap oxide of Ti, V, Nb, Ta, Mo or W, the gap in r²SCAN is typically 0 to 15% below the measured edge of absorption, by our tests."], "caution": "Some of these results are doubtful; see the notes after them.", "values": {"host_band_gap_eV": 4.88, "stable_charges": null, "transition_levels": [{"charges": "+4/+3", "above_valence_band_eV": null, "below_conduction_band_eV": null}, {"charges": "+3/+2", "above_valence_band_eV": null, "below_conduction_band_eV": null}, {"charges": "+2/+1", "above_valence_band_eV": null, "below_conduction_band_eV": null}, {"charges": "+1/0", "above_valence_band_eV": null, "below_conduction_band_eV": null}, {"charges": "0/-1", "above_valence_band_eV": null, "below_conduction_band_eV": null}]}, "structure": {"cell": {"a": 9.358, "c": 10.968}, "sites": [["Ca", "18f", 0.0415, 0.2697, 0.2057], ["W", "3a", 0, 0, 0], ["W", "3b", 0, 0, 0.5], ["O", "18f", 0.0261, 0.1773, 0.896], ["O", "18f", 0.0275, 0.1852, 0.4039]], "relaxed_in": "r²SCAN", "starting_structure": "a calculated one from the Alexandria database"}, "ground_state": {"method": "r²SCAN", "program": "our DFT code", "energy_above_hull_meV_per_atom": 0, "magnetic_order": "none"}, "notes_on_the_results": {"notes": ["VASP then ran HSE06 on seven of the defect's structures and on the perfect cell, with the atoms held. Those are the states that were stable in r²SCAN or might become so, with any other spin that lay lowest in PBEsol but that neither of the two could hold, and the hybrid hasn't tested any other charge. The valence-band top is the perfect cell's highest level, moved by r²SCAN's step from its k-point to the true top, and the gap of 4.9 eV is HSE06's by our DFT code. These values leave out spin–orbit coupling, which narrows the ground state's gap by 0.07 eV.", "As the Fermi level rises through the gap, the defect's charge seems to go from +4 to +3, then +2, then +1, then 0, then −1. (+4/+3) isn't settled, and came out 2.76 eV above the valence-band top and 2.11 eV below the conduction-band bottom. (+3/+2) isn't settled, and came out 3.37 eV above the valence-band top and 1.50 eV below the conduction-band bottom. (+2/+1) isn't settled, and came out 3.62 eV above the valence-band top and 1.25 eV below the conduction-band bottom. (+1/0) isn't settled, and came out 3.92 eV above the valence-band top and 0.96 eV below the conduction-band bottom. (0/−1) isn't settled, and came out 4.36 eV above the valence-band top and 0.51 eV below the conduction-band bottom.", "Counting from the valence-band top, the study from r²SCAN's energies, in the same gap, has (+4/+3) at 2.77 eV; (+3/+2) at 3.32 eV; (+2/+1) at 3.55 eV; (+1/0) at 4.02 eV; (0/−2) at 4.86 eV. Not all of that study's levels are settled.", "At a charge of +4, it has 6 O at 1.81 to 2.06 Å, where Ca had 6 O at 2.29 to 2.44 Å. At a charge of +3, with one unpaired electron and 73% of the atoms' spin on one W, it has 6 O at 1.82 to 2.17 Å, where Ca had 6 O at 2.29 to 2.44 Å. At a charge of +2, with two unpaired electrons and 74% of the atoms' spin on one W, it has 6 O at 1.94 to 2.12 Å, where Ca had 6 O at 2.29 to 2.44 Å. At a charge of +1, with three unpaired electrons and 69% of the atoms' spin on one W, it has 6 O at 2.05 to 2.17 Å, where Ca had 6 O at 2.29 to 2.44 Å. At a charge of 0, with two unpaired electrons and 54% of the atoms' spin on one W, it has 6 O at 2.04 to 2.15 Å, where Ca had 6 O at 2.29 to 2.44 Å.", "At a charge of −1, HSE06 leaves a force of 0.8 eV/Å, net of any in the perfect cell, on an atom, so that state might gain up to some tenths of an eV by relaxing.", "Where W has a partly filled d or f shell, its levels are less sure, since its structures and spins come from semilocal functionals, and a hybrid too can misplace such a shell. At a charge of −1 the host's own atoms have taken moments in the hybrid, which the runs without spin lack. That can make it far too stable, so these levels and energies can't be trusted."], "on_the_method": {"known_error": "This sort of defect wasn't checked systematically, but donors' levels deeper than 0.1 eV were 0.3 eV from measured ones on average, and anion vacancies' 0.5 eV."}}, "run_times": {"this_property": ["Our DFT code, r²SCAN single point (20 atoms, 54 k-points): 12 s on 4 vCPUs (AMD EPYC).", "Our DFT code, HSE06 single point with band energies (20 atoms, 3×3×3 k-mesh, bands at 2 k-points): 48 s on 16 vCPUs (AMD EPYC).", "Our DFT code, r²SCAN single point with band energies (20 atoms, 81 k-points, bands at 4 k-points): 12 s on 4 vCPUs (AMD EPYC).", "Our DFT code, r²SCAN DFPT Γ-point phonons, permittivity and Born charges with their ground state (20 atoms, 54 k-points, further k-points of its own for the field's response): 42 s on 16 vCPUs (AMD EPYC).", "pydefect, finite-size charge corrections, 36 runs: 2 to 4 s each on 4 vCPUs, summing to 80 s.", "Its runs, timed or not, include those on the perfect crystal, and the semilocal search for the defect's structures."]}}